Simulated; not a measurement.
{"formula": "C10H11ClO2", "space_group": "P-1", "property": "effective masses", "method": {"name": "r²SCAN+rVV10 without spin–orbit coupling or phonons, as the bare bands' conductivity masses, averaged over each edge's carriers at 300 K", "program": "The DFT code and BoltzTraP2 26.3.1"}, "notes": ["A carrier's mass is the harmonic mean over directions.", "The distance to the next band is the least at one k-point, among the states within 0.1 eV of the edge.", "A density-of-states mass gives the effective density of states at 300 K, and can lie under the conductivity mass where a band isn't parabolic.", "Coordinates of k are in the reciprocal axes of the conventional cell.", "The remaining notes are on the crystal's structure and ground state.", "In a crystal of molecules, the gap in r²SCAN+rVV10 was typically 35 to 45% narrower than by G₀W₀ in our tests."], "caution": "Some of these results are doubtful; see the notes after them.", "structure": {"cell": {"a": 7.472, "b": 7.736, "c": 8.67, "alpha": 109.2, "beta": 104.64, "gamma": 100.01}, "sites": [["C", "2i", 0.0007, 0.2263, 0.472], ["C", "2i", 0.0199, 0.7746, 0.8098], ["C", "2i", 0.0954, 0.8494, 0.7056], ["C", "2i", 0.1511, 0.3743, 0.265], ["C", "2i", 0.1711, 0.376, 0.5489], ["C", "2i", 0.2089, 0.3908, 0.8585], ["C", "2i", 0.2432, 0.4483, 0.4412], ["C", "2i", 0.2867, 0.9716, 0.0608], ["C", "2i", 0.2759, 0.466, 0.7375], ["C", "2i", 0.3598, 0.012, 0.2503], ["H", "2i", 0.0623, 0.8317, 0.4496], ["H", "2i", 0.1385, 0.4893, 0.9256], ["H", "2i", 0.2078, 0.4309, 0.183], ["H", "2i", 0.2277, 0.964, 0.76], ["H", "2i", 0.1084, 0.2487, 0.7965], ["H", "2i", 0.2521, 0.0404, 0.3122], ["H", "2i", 0.2773, 0.1055, 0.0462], ["H", "2i", 0.3355, 0.3933, 0.9566], ["H", "2i", 0.3737, 0.5656, 0.4996], ["H", "2i", 0.3835, 0.9124, -0.0034], ["H", "2i", 0.488, 0.1334, 0.3136], ["O", "2i", 0.1012, 0.8353, 0.9833], ["O", "2i", 0.4176, 0.6056, 0.7972], ["Cl", "2i", 0.4288, 0.813, 0.2874]], "relaxed_in": "r²SCAN+rVV10", "starting_structure": "a measured one from the Crystallography Open Database"}, "values": {"electron_mass_mₑ": 3.0, "electron_masses_by_direction_mₑ": {"at 15° from [101]": 1.8, "at 6° from [10−1]": 2.4, "at 2° from the normal to the ac plane": 24}, "electron_density_of_states_mass_mₑ": 4.8, "effective_density_of_conduction_states_at_300_K_per_cm3": 2.6e+20, "conduction_bottom_at": "near k = (−0.02, 0.36, 0.03)", "distance_to_the_next_conduction_band_eV": 0.39, "hole_mass_mₑ": 21, "hole_masses_by_direction_mₑ": {"at 17° from [101]": 13, "at 20° from [1−1−1]": 27, "at 10° from [11−1]": 38}, "hole_density_of_states_mass_mₑ": 15, "effective_density_of_valence_states_at_300_K_per_cm3": 1.4e+21, "valence_top_at": "near k = (−0.02, 0.36, 0.03)", "distance_to_the_next_valence_band_eV": 0.0}, "ground_state": {"method": "r²SCAN+rVV10", "program": "dft", "energy_above_hull_meV_per_atom": 192, "magnetic_order": "none"}, "notes_on_the_results": {"notes": ["HSE06 puts the conduction bottom near k = (−0.02, 0.18, 0.07), so the electrons' masses may differ from these.", "HSE06 puts the valence top at zone-boundary point k = (0.5, 0.5, −0.5), so the holes' masses may differ from these.", "The remaining notes are on the crystal's structure and ground state.", "Its volume ends 10% smaller than in the measured structure from which it began. The calculation leaves out thermal and zero-point expansion."], "on_the_method": {"known_error": "We have no test on crystals of molecules or on bands as narrow as its holes', whose masses depend strongly on the functional, and whose real carriers often hop as small polarons."}}, "run_times": {"this_property": ["r²SCAN+rVV10 single point with band energies, 6 runs (48 atoms, 3×3×3 k-mesh): from 7 s (bands at 2 k-points) to 30 s (bands at 320 k-points) on 16 vCPUs (AMD EPYC), summing to 1.7 min.", "BoltzTraP2, band interpolation and Boltzmann transport (48 atoms, 6 bands, 339 irreducible k-points): 10 s on 4 vCPUs (AMD EPYC).", "Together these used 28 vCPU-minutes."]}}